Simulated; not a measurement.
{"formula": "InZr2(PO4)3", "space_group": "R-3c", "property": "large polarons", "method": {"name": "r²SCAN, by Fröhlich's model and Feynman's solution of it, from the band masses, the Born charges and the vibrations at Γ", "program": "dft", "known_error": "In our tests on six simple semiconductors and halides, the electrons' coupling lay within 20% of the value that follows from measurements in five (listed by Devreese, arXiv:cond-mat/0004497) and was half of it in CuCl (whose measured phonon we took from memory), and holes, edges of d or f bands and compounds of Pb, Bi or Po weren't tested."}, "notes": ["Spin–orbit coupling is left out. Where an edge is made of the levels of In, other than s levels, it can change that carrier's mass severalfold, and the other values change with the mass.", "Masses are in electron masses, at the polar phonons' energy from each band edge, and α is the Fröhlich coupling. The model leaves out short-range forces, which can trap a carrier whatever its α.", "Here k is in the reciprocal vectors of the cell that is given.", "The remaining notes are on the crystal's structure and ground state.", "The gap in r²SCAN is typically 20 to 30% too narrow, by our tests."], "structure": {"cell": {"a": 8.738, "c": 24.357}, "sites": [["In", "6b", 0, 0, 0], ["Zr", "12c", 0, 0, 0.1506], ["P", "18e", 0.2858, 0, 0.25], ["O", "36f", 0.0261, 0.2005, 0.9019], ["O", "36f", 0.0491, 0.2122, 0.2002]], "relaxed_in": "r²SCAN", "starting_structure": "a guess, made by putting other elements into another crystal's structure, and relaxing or resizing it with learned potentials"}, "values": {"electron_frohlich_coupling": null, "electron_polaron_binding_meV": null, "electron_polaron_mass_m_e": null, "hole_frohlich_coupling": null, "hole_polaron_binding_meV": null, "hole_polaron_mass_m_e": null, "mean_longitudinal_polar_phonon_meV": 45}, "ground_state": {"method": "r²SCAN", "program": "dft", "energy_above_hull_meV_per_atom": 0, "magnetic_order": "none"}, "notes_on_the_results": {"notes": ["ε∞ is 3.21 and ε₀ is 25.2, and 1/ε∞ − 1/ε₀, as a mean over directions, is 0.263. The longitudinal polar modes that screen most lie between 8 and 147 meV. One mean stands for them only roughly.", "Electrons, at a point near k = (0.23, 0, 0.6): the conductivity mass is 1.2, and α uses ⟨√m⟩² = 3.5. Summed over the polar modes, α is 9.68, and with a mean phonon of 46 meV the length √(ħ/2mω) is 4.9 Å. The polaron is bound by 586 meV, and its mass is 140. By direction and band, the masses run from about 1.4 to 15 or more, so one mass stands for them only roughly. The polaron's binding and mass are unsure, since so strongly coupled a carrier may well trap itself and hop, which a large polaron's model doesn't describe. None of these numbers for the electrons counts as a value, since in some directions their band turns back short of the energy at which its mass is fitted, which can make the conductivity mass several times too light, and since in r²SCAN another valley at the zone-boundary point k = (0, 0.5, 1), or a flat stretch of the band, lies within 0.05 eV of their edge, and the model leaves that out.", "Holes, at the zone-boundary point k = (0, 0.5, 1): the conductivity mass is 2.7, and α uses ⟨√m⟩² = 5.8. Summed over the polar modes, α is 12.53, and with a mean phonon of 46 meV the length √(ħ/2mω) is 3.8 Å. The polaron is bound by 889 meV, and its mass is 790. By direction and band, the masses run from about 2.3 to 17 or more, so one mass stands for them only roughly. The polaron's binding and mass are unsure, since so strongly coupled a carrier may well trap itself and hop, which a large polaron's model doesn't describe. None of these numbers for the holes counts as a value, since in some directions their band turns back short of the energy at which its mass is fitted, which can make the conductivity mass several times too light, and since in r²SCAN another valley at Γ, or a flat stretch of the band, lies within 0.05 eV of their edge, and the model leaves that out."]}, "run_times": {"this_property": ["r²SCAN DFPT Γ-point phonons, permittivity and Born charges with their ground state (36 atoms, 25 k-points, further k-points of its own for the field's response): 78 s on 16 vCPUs (AMD EPYC).", "r²SCAN single point with band energies, 4 runs (36 atoms, 25 k-points): from 11 s (bands at 18 k-points) to 40 s (bands at 197 k-points) on 16 vCPUs (AMD EPYC), summing to 1.7 min.", "r²SCAN single point with band energies, 3 runs (36 atoms, 25 k-points): from 14 s (bands at 3 k-points) to 21 s (bands at 5 k-points) on 4 vCPUs (AMD EPYC), summing to 54 s.", "Together these used 52 vCPU-minutes."]}}